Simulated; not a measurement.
{"material": "amorphous Sc₀.₈Ti₀.₂O₁.₆ on GaN", "family": "amorphous insulators on GaN and silicon carbide", "design": {"channel": "GaN", "host": "Sc", "guest": "Ti", "share": 0.2, "nitrogen": 0}, "what": "one cell of amorphous Sc₀.₈Ti₀.₂O₁.₆", "formula": "Sc32Ti8O64", "method": "Quenched from the melt with the learned potential PET-MAD, which also gave the vibrations, and relaxed with its cell in r²SCAN (our DFT code). The gap with vibrations is from one snapshot, so its difference from the gap at rest is noisy. A gap is at Γ. It passes over one filled level for every 20 anions, and up to as many empty ones that are spread over fewer than ten atoms. The optical permittivity is from r²SCAN in VASP.", "check_against_measurements": {"summary": "Barriers for holes were compared with 18 photoemission values from three groups, mostly of simple oxides on GaN. A change of insulator within one group's values was 0.63 eV off, against 1.03 eV for predicting no change, but among the metal oxides alone it was hardly better than predicting no change. Barriers for electrons failed the same check (1.6 eV off, no better than no change), and oxynitrides, the interface's own dipole and the other properties are unchecked.", "properties": {"barrier for holes": {"bar": "missed, with an error in a change of 0.63 eV, where 0.5 was allowed and predicting no change gives 1.03", "least_change_taken_as_resolved": "0.65 eV"}}, "failed": {"barrier for electrons": "an error in a change of 1.63 eV, against a bar of 0.50 and 1.60 for predicting no change"}}, "known_limit": "Against 12 measured cases on GaN and SiC, ten of this method's conduction edges were within about 0.8 eV, as often high as low. MgO's was about 3 eV too low, and that of an oxide of Al and Ti 1.5 eV too high. So a change in the barrier for electrons between insulators was no better than predicting none.", "caveats": ["By our own rule, a cell is partly crystallised if its cations' strongest Bragg peak is over half a perfect crystal's. Glassy ones have 0.15 to 0.4 of it, and some lie between.", "The hybrid's gaps of these glasses can miss those of real films by about 2 eV either way. Silica's is 9.9 eV against a measured 8.9 (Afanas'ev and Stesmans, 2000), and MgO's barriers on GaN are 2.3 eV for holes and 0.1 for electrons, against a measured 1.2 and 2.8 (Supardan and colleagues, 2019)."], "quench_ps": 13.8, "partly_crystallised": false, "density_g_cm3": 3.583, "optical_permittivity_zz": 4.153, "gap_ev": {"r2scan": 3.95, "hse06": 5.202, "dielectric_dependent_pbe0": 5.881, "dielectric_dependent_pbe0_with_vibrations": 5.617}, "cations": {"Sc": {"anions_around": 5.844, "median_bond_angstrom": 2.112}, "Ti": {"anions_around": 5.375, "median_bond_angstrom": 1.908}}, "largest_force_left_ev_angstrom": 0.026, "structure_from_learned_potential": {"lattice_angstrom": [[11.01, 0.0, 0.0], [0.0, 11.01, 0.0], [0.0, 0.0, 11.01]], "sites_fractional": [["O", 0.8623, 0.1611, 0.2467], ["Sc", 0.7839, 0.1276, 0.4209], ["Sc", 0.3503, 0.0273, 0.7756], ["O", 0.3191, 0.6565, 0.2254], ["Sc", 0.6014, 0.8708, 0.9406], ["O", 0.578, 0.5294, 0.7795], ["O", 0.6654, 0.2785, 0.3625], ["Sc", 0.2372, 0.504, 0.1635], ["O", 0.5403, 0.7157, 0.6229], ["O", 0.3776, 0.1623, 0.1131], ["Sc", 0.2205, 0.1796, 0.4966], ["O", 0.1186, 0.1693, 0.3311], ["O", 0.0131, 0.6438, 0.8119], ["O", 0.5268, 0.3181, 0.6625], ["Ti", 0.0248, 0.9877, 0.5868], ["Sc", 0.0579, 0.0307, 0.8874], ["O", 0.4581, 0.9843, 0.6407], ["O", 0.4092, 0.3854, 0.2164], ["Sc", 0.6097, 0.8974, 0.6076], ["O", 0.2717, 0.6738, 0.8372], ["O", 0.3898, 0.5273, 0.0339], ["Sc", 0.2551, 0.7694, 0.3498], ["O", 0.1067, 0.6623, 0.4088], ["Ti", 0.4016, 0.3031, 0.7694], ["O", 0.7039, 0.9467, 0.2502], ["O", 0.4174, 0.8226, 0.3976], ["O", 0.3213, 0.4432, 0.7858], ["O", 0.6342, 0.4899, 0.1293], ["O", 0.3923, 0.2067, 0.4357], ["O", 0.1102, 0.209, 0.8942], ["Sc", 0.7579, 0.3274, 0.1991], ["Sc", 0.5265, 0.1435, 0.9757], ["Sc", 0.8721, 0.8135, 0.7919], ["O", 0.6076, 0.1602, 0.8134], ["O", 0.6476, 0.8286, 0.4403], ["O", 0.8862, 0.6918, 0.4145], ["O", 0.4741, 0.8558, 0.1386], ["Sc", 0.7711, 0.4096, 0.4703], ["O", 0.7997, 0.6769, 0.6842], ["Sc", 0.4291, 0.5868, 0.8643], ["Ti", 0.544, 0.8946, 0.2982], ["O", 0.1576, 0.6075, 0.6166], ["O", 0.6959, 0.8998, 0.7784], ["O", 0.5111, 0.3442, 0.9181], ["O", 0.8079, 0.7663, 0.9601], ["Sc", 0.9984, 0.3097, 0.6219], ["Sc", 0.0301, 0.3026, 0.2404], ["O", 0.6018, 0.251, 0.1213], ["Ti", 0.5058, 0.3993, 0.0831], ["Sc", 0.7732, 0.7803, 0.303], ["Sc", 0.5144, 0.6704, 0.4411], ["O", 0.8307, 0.25, 0.7961], ["Sc", 0.4768, 0.6727, 0.1386], ["Sc", 0.6666, 0.3468, 0.7934], ["O", 0.4473, 0.9689, 0.9254], ["Sc", 0.0628, 0.9977, 0.3176], ["O", 0.5999, 0.7036, 0.2654], ["O", 0.3322, 0.1848, 0.6652], ["Sc", 0.9475, 0.2915, 0.9286], ["Ti", 0.654, 0.5936, 0.6482], ["O", 0.658, 0.0658, 0.5347], ["O", 0.1675, 0.3572, 0.541], ["O", 0.8441, 0.6578, 0.1697], ["O", 0.073, 0.1462, 0.6165], ["Sc", 0.975, 0.7592, 0.0673], ["Sc", 0.3379, 0.9832, 0.1397], ["O", 0.7923, 0.4733, 0.91], ["O", 0.0829, 0.6198, 0.1312], ["Sc", 0.5025, 0.1564, 0.5714], ["O", 0.1857, 0.958, 0.7613], ["O", 0.0352, 0.8488, 0.9172], ["Sc", 0.8849, 0.5228, 0.7628], ["Sc", 0.4788, 0.2221, 0.2785], ["Ti", 0.9895, 0.6652, 0.5418], ["Sc", 0.772, 0.0793, 0.8329], ["Sc", 0.8211, 0.0282, 0.1281], ["Sc", 0.9783, 0.5783, 0.2801], ["O", 0.2077, 0.9064, 0.2452], ["O", 0.3449, 0.5689, 0.4535], ["O", 0.1297, 0.4529, 0.3122], ["O", 0.6793, 0.0234, 0.0025], ["Sc", 0.1601, 0.5266, 0.7766], ["O", 0.9414, 0.8965, 0.19], ["O", 0.9052, 0.0994, 0.9742], ["Sc", 0.7355, 0.6054, 0.0199], ["O", 0.4663, 0.0361, 0.2833], ["O", 0.1842, 0.0439, 0.0399], ["O", 0.8648, 0.2573, 0.5136], ["O", 0.1552, 0.9695, 0.4811], ["Sc", 0.1426, 0.7832, 0.7789], ["O", 0.7527, 0.4384, 0.6576], ["O", 0.9234, 0.9935, 0.7477], ["O", 0.9116, 0.3387, 0.0976], ["O", 0.3514, 0.1846, 0.8883], ["Ti", 0.2302, 0.2005, 0.0145], ["O", 0.5634, 0.6895, 0.9709], ["O", 0.875, 0.4256, 0.3139], ["Ti", 0.1986, 0.5126, 0.4741], ["O", 0.9223, 0.9966, 0.4569], ["O", 0.9509, 0.5034, 0.5618], ["O", 0.011, 0.8102, 0.6348], ["O", 0.1678, 0.329, 0.1049], ["O", 0.0239, 0.4021, 0.7847], ["O", 0.6407, 0.5449, 0.4853]]}, "structure_after_r2scan": {"lattice_angstrom": [[10.714, 0.131, -0.385], [0.131, 11.136, -0.371], [-0.385, -0.371, 11.081]], "sites_fractional": [["O", 0.8934, 0.1425, 0.2633], ["Sc", 0.7829, 0.1207, 0.4251], ["Sc", 0.3451, 0.02, 0.7511], ["O", 0.3079, 0.6731, 0.2233], ["Sc", 0.6082, 0.8526, 0.9096], ["O", 0.5779, 0.538, 0.771], ["O", 0.675, 0.2759, 0.3605], ["Sc", 0.2452, 0.5111, 0.1636], ["O", 0.547, 0.7237, 0.6013], ["O", 0.3692, 0.17, 0.1253], ["Sc", 0.2244, 0.2313, 0.5034], ["O", 0.1496, 0.1561, 0.3265], ["O", 0.0279, 0.6324, 0.7947], ["O", 0.5384, 0.2993, 0.6741], ["Ti", 0.0428, 0.9728, 0.5923], ["Sc", 0.0532, 0.0176, 0.8957], ["O", 0.4583, 0.9866, 0.6204], ["O", 0.4135, 0.4005, 0.2175], ["Sc", 0.6163, 0.8998, 0.5969], ["O", 0.2819, 0.6498, 0.8227], ["O", 0.3905, 0.5379, 0.0465], ["Sc", 0.2448, 0.7845, 0.3633], ["O", 0.1056, 0.6557, 0.3928], ["Ti", 0.4203, 0.2822, 0.7831], ["O", 0.6976, 0.9734, 0.2678], ["O", 0.4204, 0.8364, 0.3942], ["O", 0.3176, 0.4129, 0.7946], ["O", 0.662, 0.4766, 0.1345], ["O", 0.3909, 0.2579, 0.4412], ["O", 0.0911, 0.1976, 0.8831], ["Sc", 0.758, 0.3232, 0.2034], ["Sc", 0.5114, 0.1079, 0.9944], ["Sc", 0.8744, 0.8035, 0.7938], ["O", 0.594, 0.171, 0.8526], ["O", 0.6561, 0.832, 0.4307], ["O", 0.8836, 0.6927, 0.3984], ["O", 0.4338, 0.904, 0.1545], ["Sc", 0.794, 0.4068, 0.4798], ["O", 0.7844, 0.6713, 0.6967], ["Sc", 0.4307, 0.5568, 0.871], ["Ti", 0.5358, 0.9175, 0.3063], ["O", 0.1658, 0.6356, 0.6028], ["O", 0.7104, 0.9069, 0.7704], ["O", 0.5235, 0.3839, 0.9195], ["O", 0.8058, 0.7535, 0.9507], ["Sc", 0.968, 0.2198, 0.6922], ["Sc", 0.0387, 0.2892, 0.2407], ["O", 0.593, 0.2504, 0.1209], ["Ti", 0.5143, 0.4089, 0.0889], ["Sc", 0.7757, 0.7947, 0.293], ["Sc", 0.5284, 0.6777, 0.4143], ["O", 0.8334, 0.2483, 0.8234], ["Sc", 0.4414, 0.7201, 0.1217], ["Sc", 0.6752, 0.3592, 0.8017], ["O", 0.452, 0.9479, 0.8845], ["Sc", 0.0415, 0.0003, 0.3286], ["O", 0.5886, 0.7287, 0.2385], ["O", 0.3369, 0.1824, 0.6588], ["Sc", 0.9672, 0.3366, 0.9448], ["Ti", 0.6433, 0.591, 0.6377], ["O", 0.6647, 0.0689, 0.5428], ["O", 0.1939, 0.4019, 0.5594], ["O", 0.8401, 0.661, 0.1614], ["O", 0.0996, 0.1311, 0.5943], ["Sc", 0.975, 0.754, 0.0663], ["Sc", 0.2964, 0.0271, 0.204], ["O", 0.8184, 0.4773, 0.9116], ["O", 0.0721, 0.6045, 0.123], ["Sc", 0.4975, 0.152, 0.5543], ["O", 0.1772, 0.9444, 0.7509], ["O", 0.0392, 0.8359, 0.9151], ["Sc", 0.8918, 0.5214, 0.7498], ["Sc", 0.482, 0.2475, 0.2882], ["Ti", 0.9938, 0.673, 0.5317], ["Sc", 0.7641, 0.0807, 0.8448], ["Sc", 0.8149, 0.0219, 0.1342], ["Sc", 0.9731, 0.5713, 0.2703], ["O", 0.1781, 0.9041, 0.2472], ["O", 0.3588, 0.5907, 0.4422], ["O", 0.1463, 0.4432, 0.3076], ["O", 0.6645, 0.9976, 0.0107], ["Sc", 0.1657, 0.5003, 0.7256], ["O", 0.923, 0.8859, 0.1974], ["O", 0.8937, 0.046, 0.9773], ["Sc", 0.7282, 0.6045, 0.0178], ["O", 0.4605, 0.0655, 0.3333], ["O", 0.1703, 0.0594, 0.0529], ["O", 0.8726, 0.2489, 0.5334], ["O", 0.144, 0.9071, 0.4785], ["Sc", 0.1515, 0.7625, 0.7728], ["O", 0.7494, 0.4314, 0.657], ["O", 0.9323, 0.0357, 0.7356], ["O", 0.9034, 0.3029, 0.0996], ["O", 0.3498, 0.173, 0.8914], ["Ti", 0.2254, 0.2016, 0.0083], ["O", 0.5548, 0.6933, 0.9742], ["O", 0.8931, 0.4121, 0.3159], ["Ti", 0.2146, 0.5292, 0.4596], ["O", 0.9198, 0.9917, 0.4644], ["O", 0.9435, 0.5256, 0.5597], ["O", 0.9877, 0.81, 0.6424], ["O", 0.1496, 0.3361, 0.0821], ["O", 0.0258, 0.3891, 0.7703], ["O", 0.6482, 0.5416, 0.4711]]}, "run_times": ["r²SCAN and HSE06 on the channel's crystal in our DFT code (4 atoms): 11 s on 16 vCPUs (Intel Xeon).", "melt, quench and vibrations of the glass with PET-MAD, 6 runs (104 atoms): 1,713 to 5,032 s each on 4 vCPUs (AMD EPYC).", "r²SCAN relaxation of the glass in our DFT code, 6 runs (104 atoms): 136 to 363 s each on 16 vCPUs (AMD EPYC).", "levels of the glass in our DFT code, once with HSE06 and twice with dielectric-dependent PBE0, 6 runs (104 atoms): 237 to 515 s each on 16 vCPUs (AMD EPYC, Intel Xeon).", "melt and quench of the insulator on the channel with PET-MAD, 10 runs (294 atoms): 732 to 5,197 s each on 16 vCPUs (AMD EPYC, Intel Xeon).", "r²SCAN relaxation of the stack in our DFT code, 10 runs (384 atoms): 395 to 773 s each on 16 vCPUs (AMD EPYC, Intel Xeon)."]}